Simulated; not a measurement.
{"formula": "CdCON2H4Cl2", "space_group": "P-1", "property": "point defect", "of": {"defect": "S on Cl's site", "site": ["Cl", "2i", 0.19, 0.695, 0.9894]}, "method": {"name": "HSE06 supercell at one k-point, with the atoms held where r²SCAN+rVV10 left them after a search in PBEsol, and corrected for its size", "program": "VASP 6.6.1, with our DFT code for the band gap and the permittivities, and pydefect 0.10.1 for the correction"}, "notes": ["Charges from +1 to −1 were calculated, in a supercell of 88 atoms whose images lie 10.4 Å apart. There, at one mean-value k-point, away from Γ, VASP relaxed eleven defect structures with PBEsol, and then, with r²SCAN+rVV10, the best at each charge that the defect held. A relaxation stops, often at its first step in the second functional, once it is predicted to gain under 4 meV more in the first or 8 meV in the second, and that gain is counted. One that runs out of steps may have up to 50 meV left. The size correction (after Kumagai and Oba) uses a static permittivity of 4.6 to 6.9 by axis. Of two sites it is on the one that is lowest at a charge of −1, by 0.53 eV in PBEsol. Its other charges were started only there, and on another site its levels may differ.", "Each charge's spin was chosen at a k-point that splits degenerate levels, and in PBEsol unless another came close there, so a higher one may be the true one. Only the nearest neighbours are listed, so longer bonds may be left out.", "The remaining notes are on the crystal's structure and ground state.", "The gap in r²SCAN+rVV10 is typically 20 to 30% too narrow, by our tests."], "caution": "Some of these results are doubtful; see the notes after them.", "structure": {"cell": {"a": 3.739, "b": 8.072, "c": 9.648, "alpha": 76.63, "beta": 85.81, "gamma": 83.45}, "sites": [["Cd", "2i", 0.2633, 0.3823, 0.1828], ["C", "2i", 0.3221, 0.9713, 0.3135], ["O", "2i", 0.2145, 0.1228, 0.3245], ["N", "2i", 0.2288, 0.8386, 0.4151], ["N", "2i", 0.4802, 0.0613, 0.8011], ["H", "2i", 0.0828, 0.8579, 0.5041], ["H", "2i", 0.3343, 0.7182, 0.4134], ["H", "2i", 0.3727, 0.182, 0.801], ["H", "2i", 0.3698, 0.964, 0.8697], ["Cl", "2i", 0.19, 0.695, 0.9894], ["Cl", "2i", 0.2933, 0.5015, 0.6816]], "relaxed_in": "r²SCAN+rVV10", "starting_structure": "a measured one from the Crystallography Open Database"}, "values": {"host_band_gap_eV": 5.25, "stable_charges": [1, 0, -1], "transition_levels": [{"charges": "+1/0", "above_valence_band_eV": 0.38, "below_conduction_band_eV": 4.87}, {"charges": "0/-1", "above_valence_band_eV": 1.63, "below_conduction_band_eV": 3.63}]}, "ground_state": {"method": "r²SCAN+rVV10", "program": "our DFT code", "energy_above_hull_meV_per_atom": 11, "magnetic_order": "none"}, "notes_on_the_results": {"notes": ["VASP then ran HSE06 on three of the defect's structures and on the perfect cell, with the atoms held. Those are the states that were stable in r²SCAN or might become so, and the hybrid hasn't tested any other charge. The valence-band top is the perfect cell's highest level, moved by r²SCAN's step from its k-point to the true top, and the gap of 5.3 eV is HSE06's by our DFT code.", "As the Fermi level rises through the gap, the defect's charge goes from +1 to 0, then −1. (+1/0) lies 0.38 eV above the valence-band top and 4.87 eV below the conduction-band bottom. (0/−1) lies 1.63 eV above the valence-band top and 3.63 eV below the conduction-band bottom.", "Counting from the valence-band top, the study from r²SCAN+rVV10's energies, in the same gap, has (+1/0) at 0.53 eV; (0/−1) at 1.66 eV.", "At a charge of −1, it has 1 H at 2.33 Å and 3 Cd at 2.48 to 2.55 Å, where Cl had 1 H at 2.36 Å and 3 Cd at 2.65 to 2.77 Å. At a charge of 0, with one unpaired electron and 75% of the atoms' spin on one S, it has 1 H at 2.48 Å and 3 Cd at 2.59 to 2.63 Å, where Cl had 1 H at 2.36 Å and 3 Cd at 2.65 to 2.77 Å. At a charge of +1, with two unpaired electrons and 68% of the atoms' spin on one S, it has 1 H at 2.41 Å and 3 Cd at 2.70 to 2.99 Å, where Cl had 1 H at 2.36 Å and 3 Cd at 2.65 to 2.77 Å.", "In the study in r²SCAN, the last hole at a charge of +1 is bound hardly more deeply, if at all, than one that traps itself in the perfect crystal, which gains 0.77 eV with its self-interaction avoided. So it may belong or pass to the host, and that charge may not be stable. HSE06 often makes so wide a gap too narrow, by a few tenths of an eV or, in the widest, by over 2 eV, so levels may lie further from one edge or both than is given, and one just inside the true gap may be missed."], "on_the_method": {"known_error": "Only two deep acceptors' levels were checked, which were 0.06 and 0.13 eV deeper than measured."}}, "run_times": {"this_property": ["Our DFT code, r²SCAN single point (22 atoms, 36 k-points): 17 s on 4 vCPUs (AMD EPYC).", "Our DFT code, r²SCAN single point (22 atoms, 144 k-points): 12 s on 16 vCPUs (AMD EPYC).", "Our DFT code, r²SCAN single point with band energies, 2 runs (22 atoms, 36 k-points): 7 s (bands at 29 k-points) and 14 s (bands at 131 k-points) on 16 vCPUs (AMD EPYC).", "Our DFT code, HSE06 single point with band energies (22 atoms, 20 k-points, bands at 2 k-points): 46 s on 16 vCPUs (AMD EPYC).", "Our DFT code, r²SCAN single point with band energies (22 atoms, 96 k-points, bands at 4 k-points): 9 s on 16 vCPUs (AMD EPYC).", "Our DFT code, r²SCAN DFPT Γ-point phonons, permittivity and Born charges with their ground state (22 atoms, 36 k-points, further k-points of its own for the field's response): 41 s on 16 vCPUs (AMD EPYC).", "pydefect, finite-size charge corrections, 12 runs: 2 to 3 s each on 4 vCPUs, summing to 25 s.", "Its runs, timed or not, include those on the perfect crystal, and the semilocal search for the defect's structures."]}}